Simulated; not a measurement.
{"formula": "Rb2NbPdS4", "space_group": "Fddd", "property": "effective masses", "method": {"name": "r²SCAN+rVV10 without spin–orbit coupling or phonons, as the bare bands' conductivity masses, averaged over each edge's carriers at 300 K", "program": "The DFT code and BoltzTraP2 26.3.1", "known_error": "We have no test on magnets or on bands as narrow as its holes', whose masses depend strongly on the functional, and whose real carriers often hop as small polarons."}, "notes": ["A carrier's mass is the harmonic mean over directions.", "The distance to the next band is the least at one k-point, among the states within 0.1 eV of the edge.", "The moments are held in their order, which a real crystal may have lost at 300 K. Another order, even of nearly the same energy, can halve or double a heavy mass.", "Coordinates of k are in the reciprocal axes of the conventional cell.", "The remaining notes are on the crystal's structure and ground state.", "r²SCAN+rVV10 can choose the wrong magnetic order, or give one to a crystal that really has none."], "caution": "Some of these results are doubtful; see the notes after them.", "structure": {"origin_choice": 2, "cell": {"a": 5.738, "b": 13.616, "c": 22.353}, "sites": [["Rb", "16g", 0.125, 0.125, 0.3014], ["Pd", "8a", 0.125, 0.125, 0.125], ["Nb", "8b", 0.125, 0.125, 0.625], ["S", "32h", 0.1112, 0.2718, 0.82]], "relaxed_in": "r²SCAN+rVV10", "starting_structure": "a calculated one from the Alexandria database"}, "values": {"electron_mass_mₑ": 2.4, "electron_masses_by_direction_mₑ": {"along a": 1.6, "along c": 3.3, "along b": 3.4}, "electron_density_of_states_mass_mₑ": 1.9, "effective_density_of_conduction_states_at_300_K_per_cm3": 6.8e+19, "conduction_bottom_at": "zone-boundary point k = (0, 0, 1)", "distance_to_the_next_conduction_band_of_its_spin_eV": 1.55, "hole_mass_mₑ": 3.3, "hole_masses_by_direction_mₑ": {"along a": 2.5, "along c": 2.7, "along b": 6.6}, "hole_density_of_states_mass_mₑ": 3.8, "effective_density_of_valence_states_at_300_K_per_cm3": 1.9e+20, "valence_top_at": "near k = (0.43, 1, 0)", "distance_to_the_next_valence_band_of_its_spin_eV": 0.0}, "ground_state": {"method": "r²SCAN+rVV10", "program": "dft", "energy_above_hull_meV_per_atom": 85, "magnetic_order": "antiferromagnetic"}, "notes_on_the_results": {"notes": ["The gap of these bands, 0.16 eV, is well under HSE06's, 1.06, but HSE06 can overstate the gaps of such compounds, so either may be the nearer.", "The real crystal may be a metal, without these band edges.", "The remaining notes are on the crystal's structure and ground state.", "Calculated moments can open a gap as narrow as this crystal's in one that is really a metal, as r²SCAN's do in TaSe₂, though a real gap may also be wider."]}, "run_times": {"this_property": ["r²SCAN+rVV10 single point with band energies, 6 runs (16 atoms, 120 k-points, spin-polarised): from 11 s (bands at 1 k-point) to 4.0 min (bands at 155 k-points) on 16 vCPUs, summing to 12 min.", "BoltzTraP2, band interpolation and Boltzmann transport (16 atoms, 10 bands, 381 irreducible k-points): 6 s on 4 vCPUs (AMD EPYC).", "Together these used 3.1 vCPU-hours."]}}